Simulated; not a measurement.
{"material": "amorphous SiO₂/largely crystalline HfO₂ with an oxide layer of 75% Ca and 25% Sr", "family": "dipole layers between amorphous silica and largely crystalline hafnia", "design": {"dopant": "Sr", "codopant": "Ca", "share": 75}, "added_cations_1e14_per_cm2": {"Ca": 5.44, "Sr": 1.81}, "method": "Learned potentials made this structure. NEP89 quenched the two films, and PET-MAD relaxed them, and then, with every mass set to 25 u, melted the middle of the stack at 5000 K, held it at 3200 K for 4.5 ps, cooled it to 1400 K in 9 ps and then to 100 K, and relaxed it. r²SCAN at 500 eV (PAW, Γ point, dipole correction) then relaxed it for up to 12 steps, towards 0.12 eV/Å. Atoms tagged 0 stayed where the potentials put them, and those tagged 2 moved as one body. The undoped stacks' and crystalline oxides' values were calculated beforehand in the DFT code, with the same PAW files. A threshold shift is the vacuum step of a blank, which is the same stack with a layer of HfO₂, less this stack's.", "check_against_measurements": "This method missed its check: for six elements, differences between mean shifts were 0.32 V off, where 0.25 was allowed and predicting no change gives 0.44. That supports a large change's direction, and not its size. The other quantities are unchecked. No measured shift was compared for Ca. Measured with Sr alone, in other stacks: the most negative of five caps of unknown dose (Kirsch et al., Applied Physics Letters, 2008), whose shifts were 0.25 to 0.6 V in size (Sivasubramani et al., VLSI Symposium 2007).", "limits": "There is no silicon channel, gate metal or fixed charge, and the layer was put at the interface by hand. The potentials have no explicit long-range electrostatics. PET-MAD's energies favour large dipoles more than r²SCAN's do, so it probably exaggerates differences between layers. The slab's free faces can set its gap. The melt's height is fixed by an assumed volume for each oxide, which the added thickness mostly repeats.", "note": "This is one small glass. Its step scatters from glass to glass by 0.6 to 1.2 V, depending on the layer, so only the mean of many is a prediction. A state's shares are as the DFT code divides it among the atoms, and another division would give other shares.", "zero_of_the_shifts": "The blank only adds HfO₂ to HfO₂, which should shift nothing, yet its vacuum step lies 0.26 ± 0.05 V from that of the stack with no layer, for an unknown cause. So the zero of these shifts is unsure by about that much, and those from the blank were mostly more negative than the measured ones.", "threshold_shift_of_all_cells_V": {"mean": -0.994, "standard_error": 0.088, "cells": 128, "mean_from_the_stack_with_no_layer": -0.729}, "r2SCAN": {"vacuum_step_hafnia_less_silica_eV": 0.084, "slab_gap_eV": 3.787, "highest_filled_state_shares": {"Si": 0.0, "O": 0.95, "Hf": 0.05, "Ca": 0.0, "Sr": 0.0}, "lowest_empty_state_shares": {"Si": 0.21, "O": 0.7, "Hf": 0.01, "Ca": 0.05, "Sr": 0.03}, "threshold_shift_V": -2.486, "largest_force_left_eV_per_angstrom": 0.102, "dopants": {"Ca": {"effective_coordination_number": 4.26, "oxygen_bond_angstrom": 2.308, "share_of_its_oxygens_on_Si": 0.43, "share_of_its_oxygens_on_Hf": 0.7}, "Sr": {"effective_coordination_number": 6.4, "oxygen_bond_angstrom": 2.628, "share_of_its_oxygens_on_Si": 0.73, "share_of_its_oxygens_on_Hf": 0.33}}, "Si_O_Si_bridges": 42, "oxygens_on_one_Si": 12, "O_O_bonds": 0}, "structure_from_the_learned_potentials": {"cell_angstrom": [10.5, 10.5, 29.0], "elements": "Si O O O O O Si Si Si O O Si O O O O Si O Si O O Si Si O O O Si O O Si O O Si Si O Si O Si O O Si Si Si O O O O O Si O O O O O O O O O Si O O O Si O Si O Si O O O Si O Hf Hf Hf O O O O O O O O O O O O Hf Hf Hf O O Hf Hf Hf O Hf Hf O Hf Hf O O O O O Hf O O O Hf Hf O Hf O O O Hf O Hf O O O O O O O O Hf O O O O O O Hf Hf Hf O Hf O O O O O O O Ca Ca O O O Ca Ca Sr O Sr Ca O Ca", "tags": "1110001011101001010110000001010001111000110010010101001010110110100101012222112221122111111211222121212111221111211122122111122222122121222111221111111111111111", "positions_angstrom": [[7.573, 8.528, 11.546], [9.191, 5.432, 10.005], [3.098, 2.999, 10.728], [1.648, 9.165, 5.786], [3.771, 7.743, 5.408], [7.476, 1.032, 6.049], [8.426, 5.485, 11.415], [8.667, 5.42, 8.462], [8.848, 5.128, 14.394], [5.272, 1.658, 15.335], [4.794, 0.704, 10.365], [5.131, 8.196, 6.195], [6.866, 8.906, 12.908], [7.151, 5.95, 8.342], [3.136, 3.356, 7.351], [7.492, 1.876, 12.907], [9.757, 3.975, 6.44], [7.42, 6.833, 11.367], [4.71, 3.02, 7.323], [5.34, 6.431, 14.396], [1.752, 4.553, 9.335], [0.182, 9.459, 6.402], [2.316, 7.725, 6.104], [6.136, 0.165, 8.071], [9.752, 8.157, 6.065], [8.655, 4.036, 7.628], [6.038, 0.501, 6.512], [1.21, 8.208, 11.105], [9.465, 2.635, 5.634], [1.993, 4.326, 10.917], [4.958, 1.707, 6.385], [1.26, 6.576, 5.685], [10.224, 6.617, 6.25], [2.628, 7.46, 11.376], [9.207, 5.493, 12.819], [4.533, 2.351, 10.334], [5.465, 2.986, 11.472], [5.891, 5.716, 7.353], [1.317, 1.88, 8.653], [0.708, 3.971, 7.157], [6.307, 0.287, 9.69], [5.744, 4.97, 14.934], [0.189, 0.71, 8.812], [9.818, 6.382, 7.821], [4.893, 3.92, 13.984], [0.458, 9.828, 7.978], [9.933, 0.17, 5.686], [7.247, 1.518, 10.266], [9.016, 1.282, 6.402], [0.878, 3.742, 11.821], [6.062, 6.858, 6.179], [0.225, 0.226, 10.389], [9.345, 1.273, 8.023], [4.539, 5.926, 8.245], [3.628, 7.644, 10.08], [2.402, 7.455, 7.714], [9.169, 8.82, 11.422], [9.585, 5.311, 5.512], [4.134, 2.511, 14.482], [5.566, 4.772, 16.491], [4.741, 8.423, 7.766], [3.456, 7.987, 12.632], [0.165, 9.434, 11.494], [5.104, 2.772, 8.868], [7.068, 2.559, 11.57], [5.697, 9.625, 5.689], [1.774, 3.389, 8.222], [2.634, 5.763, 11.473], [5.662, 4.224, 6.754], [9.586, 3.864, 15.057], [3.788, 7.325, 8.521], [6.791, 9.362, 10.326], [4.339, 4.495, 23.152], [7.839, 9.748, 23.17], [6.088, 1.831, 22.055], [7.839, 0.716, 21.778], [0.308, 10.344, 18.924], [2.931, 3.111, 15.386], [6.09, 8.453, 23.54], [4.34, 3.242, 21.567], [7.842, 8.497, 21.585], [9.662, 7.343, 19.962], [4.799, 9.341, 15.06], [6.086, 5.642, 23.585], [6.085, 0.396, 23.591], [9.147, 10.342, 15.528], [4.388, 4.592, 18.964], [0.617, 0.013, 15.06], [4.422, 0.173, 16.529], [4.257, 8.395, 19.223], [2.661, 9.65, 18.911], [4.339, 0.715, 21.77], [7.962, 8.122, 19.194], [0.948, 8.389, 19.381], [4.338, 9.749, 23.167], [0.838, 0.716, 21.771], [0.838, 4.496, 23.158], [0.134, 7.139, 16.28], [4.341, 8.494, 21.584], [5.976, 5.764, 18.222], [7.837, 4.495, 23.156], [7.92, 10.03, 18.993], [2.588, 0.399, 23.588], [0.306, 1.356, 16.809], [2.465, 2.005, 19.964], [2.606, 7.303, 19.999], [2.59, 7.085, 22.064], [9.585, 3.203, 23.531], [8.999, 6.522, 15.193], [0.779, 1.851, 14.356], [4.27, 2.743, 19.462], [1.84, 1.045, 18.204], [9.592, 8.455, 23.541], [7.774, 2.629, 19.196], [1.247, 5.441, 15.786], [6.033, 1.932, 19.916], [7.839, 5.97, 21.772], [9.588, 1.834, 22.059], [9.561, 8.505, 17.516], [9.59, 7.086, 22.066], [2.59, 5.644, 23.585], [3.634, 1.544, 13.282], [7.456, 4.499, 18.802], [9.58, 2.286, 19.86], [1.426, 3.406, 17.818], [2.59, 3.203, 23.523], [0.834, 3.243, 21.574], [9.59, 0.398, 23.592], [2.589, 1.832, 22.054], [7.838, 3.243, 21.57], [1.134, 8.437, 15.229], [9.588, 5.643, 23.586], [0.84, 5.968, 21.771], [1.092, 6.891, 18.015], [0.839, 8.494, 21.584], [9.243, 0.119, 17.621], [0.839, 9.75, 23.166], [6.089, 7.086, 22.064], [6.087, 3.201, 23.524], [0.988, 3.332, 15.81], [6.079, 7.284, 19.863], [7.254, 7.158, 17.564], [4.34, 5.968, 21.767], [2.589, 8.456, 23.538], [8.002, 1.782, 17.405], [7.521, 4.142, 11.37], [2.412, 0.087, 16.298], [7.883, 2.092, 15.09], [3.373, 7.661, 14.915], [3.841, 1.681, 17.838], [0.594, 10.104, 12.89], [4.298, 7.054, 17.73], [2.76, 5.394, 17.601], [1.528, 1.711, 12.316], [7.084, 8.245, 15.346], [5.243, 9.638, 17.972], [5.19, 5.64, 12.044], [4.887, 10.092, 12.961], [7.276, 4.633, 14.436], [0.339, 4.131, 19.647]]}, "structure_after_r2SCAN": {"cell_angstrom": [10.5, 10.5, 29.0], "elements": "Si O O O O O Si Si Si O O Si O O O O Si O Si O O Si Si O O O Si O O Si O O Si Si O Si O Si O O Si Si Si O O O O O Si O O O O O O O O O Si O O O Si O Si O Si O O O Si O Hf Hf Hf O O O O O O O O O O O O Hf Hf Hf O O Hf Hf Hf O Hf Hf O Hf Hf O O O O O Hf O O O Hf Hf O Hf O O O Hf O Hf O O O O O O O O Hf O O O O O O Hf Hf Hf O Hf O O O O O O O Ca Ca O O O Ca Ca Sr O Sr Ca O Ca", "tags": "1110001011101001010110000001010001111000110010010101001010110110100101012222112221122111111211222121212111221111211122122111122222122121222111221111111111111111", "positions_angstrom": [[7.468, 8.395, 11.459], [9.233, 5.441, 9.978], [3.137, 3.029, 10.723], [1.648, 9.165, 5.786], [3.771, 7.743, 5.408], [7.476, 1.032, 6.049], [8.404, 5.368, 11.346], [8.667, 5.42, 8.462], [8.578, 4.953, 14.259], [5.022, 1.512, 15.241], [4.757, 0.662, 10.324], [5.131, 8.196, 6.195], [6.72, 8.751, 12.805], [7.151, 5.95, 8.342], [3.136, 3.356, 7.351], [7.567, 1.794, 12.832], [9.757, 3.975, 6.44], [7.36, 6.697, 11.295], [4.71, 3.02, 7.323], [5.062, 6.276, 14.348], [1.743, 4.54, 9.336], [0.182, 9.459, 6.402], [2.316, 7.725, 6.104], [6.136, 0.165, 8.071], [9.752, 8.157, 6.065], [8.655, 4.036, 7.628], [6.038, 0.501, 6.512], [1.12, 8.142, 10.992], [9.465, 2.635, 5.634], [1.97, 4.273, 10.916], [4.958, 1.707, 6.385], [1.26, 6.576, 5.685], [10.224, 6.617, 6.25], [2.533, 7.413, 11.35], [9.152, 5.338, 12.76], [4.538, 2.317, 10.337], [5.506, 2.895, 11.469], [5.891, 5.716, 7.353], [1.317, 1.88, 8.653], [0.708, 3.971, 7.157], [6.262, 0.202, 9.684], [5.532, 4.799, 14.77], [0.189, 0.71, 8.812], [9.818, 6.382, 7.821], [4.615, 3.771, 13.87], [0.458, 9.828, 7.978], [9.933, 0.17, 5.686], [7.247, 1.386, 10.23], [9.016, 1.282, 6.402], [0.826, 3.654, 11.757], [6.062, 6.858, 6.179], [0.172, 0.182, 10.367], [9.345, 1.273, 8.023], [4.539, 5.926, 8.245], [3.591, 7.596, 10.085], [2.402, 7.455, 7.714], [9.057, 8.722, 11.296], [9.585, 5.311, 5.512], [3.888, 2.361, 14.388], [5.595, 4.463, 16.307], [4.741, 8.423, 7.766], [3.299, 7.98, 12.619], [0.051, 9.331, 11.413], [5.104, 2.772, 8.868], [7.108, 2.457, 11.504], [5.697, 9.625, 5.689], [1.774, 3.389, 8.222], [2.555, 5.729, 11.474], [5.662, 4.224, 6.754], [9.233, 3.699, 15.017], [3.788, 7.325, 8.521], [6.689, 9.227, 10.236], [3.844, 4.185, 22.982], [7.344, 9.438, 23.001], [5.594, 1.521, 21.886], [7.344, 0.406, 21.608], [-0.099, 10.055, 18.883], [2.661, 2.922, 15.28], [5.596, 8.143, 23.37], [3.845, 2.932, 21.398], [7.348, 8.187, 21.415], [9.157, 7.077, 19.798], [4.666, 9.183, 14.997], [5.592, 5.332, 23.415], [5.591, 0.086, 23.422], [8.822, 10.201, 15.404], [4.06, 4.348, 18.738], [0.319, -0.178, 14.983], [4.16, 0.003, 16.427], [3.827, 8.06, 19.049], [2.204, 9.274, 18.744], [3.844, 0.405, 21.6], [7.472, 7.919, 19.11], [0.456, 8.086, 19.26], [3.844, 9.439, 22.998], [0.344, 0.406, 21.601], [0.344, 4.186, 22.988], [-0.207, 6.948, 16.123], [3.847, 8.185, 21.414], [5.67, 5.476, 18.04], [7.343, 4.185, 22.986], [7.509, 9.811, 18.849], [2.094, 0.089, 23.418], [0.046, 1.061, 16.759], [2.016, 1.706, 19.791], [2.146, 6.943, 19.796], [2.096, 6.775, 21.895], [9.091, 2.893, 23.361], [8.654, 6.332, 15.091], [0.47, 1.68, 14.301], [3.811, 2.532, 19.317], [1.519, 0.621, 18.122], [9.097, 8.145, 23.371], [7.307, 2.368, 19.07], [0.96, 5.286, 15.627], [5.543, 1.674, 19.742], [7.345, 5.66, 21.602], [9.094, 1.524, 21.89], [9.19, 8.337, 17.306], [9.096, 6.776, 21.896], [2.096, 5.334, 23.416], [3.432, 1.393, 13.166], [7.147, 4.278, 18.724], [9.098, 1.942, 19.69], [0.994, 3.334, 17.689], [2.096, 2.894, 23.353], [0.34, 2.933, 21.404], [9.095, 0.088, 23.422], [2.094, 1.522, 21.884], [7.344, 2.933, 21.401], [0.819, 8.249, 15.119], [9.094, 5.334, 23.416], [0.346, 5.658, 21.602], [0.511, 6.574, 17.923], [0.345, 8.184, 21.414], [8.894, -0.087, 17.547], [0.344, 9.44, 22.997], [5.595, 6.776, 21.894], [5.593, 2.891, 23.355], [0.719, 3.214, 15.711], [5.611, 6.986, 19.702], [6.86, 6.966, 17.446], [3.846, 5.658, 21.597], [2.094, 8.146, 23.368], [7.614, 1.55, 17.28], [7.597, 3.987, 11.144], [2.188, -0.213, 16.135], [7.66, 1.864, 15.026], [3.168, 7.522, 14.981], [3.447, 1.436, 17.716], [0.428, 9.951, 12.833], [3.909, 6.801, 17.476], [2.274, 5.275, 17.673], [1.313, 1.602, 12.316], [6.919, 8.148, 15.281], [4.806, 9.404, 17.926], [5.114, 5.573, 11.994], [4.696, 9.926, 12.92], [6.995, 4.576, 14.017], [-0.218, 3.864, 19.477]]}, "run_times": ["melt and quench of 2 cells with the learned potential PET-MAD, 64 runs (160 atoms): 1,913 to 5,039 s each on 4 vCPUs (AMD EPYC, Intel Xeon).", "r²SCAN relaxation, 128 runs (160 atoms): 140 to 830 s each on 16 vCPUs (AMD EPYC, Intel Xeon).", "HSE06 single point, 4 runs (160 atoms): 437 to 638 s each on 16 vCPUs (AMD EPYC)."]}